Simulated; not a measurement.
{"formula": "K2CaUSe4", "space_group": "P2/m", "property": "band gap", "method": {"name": "HSE06, without phonons or spin–orbit coupling", "program": "dft", "known_error": "We have no test on such magnets, and in our tests on four magnetic dioxides of actinides HSE06 missed the measured gap by 0.3 eV on average."}, "notes": ["The least direct gap is taken within one spin.", "HSE06 with spin–orbit coupling isn't set up here for magnets.", "Spin–orbit coupling, which is left out, splits a partly filled f shell, and may change this gap markedly.", "Coordinates of k are in the reciprocal axes of the conventional cell.", "The remaining notes are on the crystal's structure and ground state.", "A partly filled 5f shell has several states in r²SCAN, and a calculation can end in one that is up to 0.1 eV per atom above the lowest, with another gap and another ranking of the magnetic orders.", "The ground state's moments on uranium are the spins alone, without the orbital moments that spin–orbit coupling brings. The real moments on uranium, and their order, may be quite different, or they may vanish.", "r²SCAN puts the filled 5f levels of uranium too high and the empty ones too low, so the real gap may be much wider than r²SCAN's.", "r²SCAN+rVV10 can choose the wrong magnetic order, or give one to a crystal that really has none."], "caution": "The crystal's structure or ground state is in some doubt; see the notes after the results.", "values": {"band_gap_eV": 2.24, "gap_type": "indirect", "valence_top_at": "Γ", "conduction_bottom_at": "zone-boundary point k = (0, 0.5, 0.5)", "least_direct_gap_eV": 2.51, "least_direct_gap_at": "Γ", "band_gap_with_spin_orbit_eV": null}, "structure": {"cell": {"a": 7.312, "b": 4.288, "c": 7.896, "beta": 107.97}, "sites": [["K", "1a", 0, 0, 0], ["K", "1e", 0.5, 0.5, 0], ["Ca", "1f", 0, 0.5, 0.5], ["U", "1g", 0.5, 0, 0.5], ["Se", "2m", 0.2508, 0, 0.7076], ["Se", "2n", 0.2722, 0.5, 0.2911]], "relaxed_in": "r²SCAN+rVV10", "starting_structure": "a calculated one from the Alexandria database"}, "ground_state": {"method": "r²SCAN+rVV10", "program": "dft", "energy_above_hull_meV_per_atom": 0, "band_gap_eV": 0.51, "magnetic_order": "ferromagnetic", "kind_of_order_is_decided_in_this_method": false}, "notes_on_the_results": {"notes": ["Both edges belong to the majority spin.", "The remaining notes are on the crystal's structure and ground state.", "The magnetic order is undecided, since the states that were compared may fill their orbitals differently.", "The gap depends on the magnetic order: on the k-points of the final runs in r²SCAN+rVV10, an order with opposed spins at +11.6 meV per U has a gap about 0.3 eV wider than the given order's."]}, "run_times": {"this_property": ["HSE06 single point with band energies, 2 runs (8 atoms, 45 k-points, bands at 8 k-points, spin-polarised): 5.4 to 14 min each on 16 vCPUs (Intel Xeon).", "PBEsol+U single point, 2 runs (8 atoms, 12 k-points, spin-polarised): 12 to 91 s each on 4 vCPUs (Intel Xeon).", "PBEsol+U search for the lowest filling of the orbitals (8 atoms, 12 k-points, spin-polarised, light settings): 4.0 min on 4 vCPUs (Intel Xeon).", "Together these used 5.6 vCPU-hours."]}}